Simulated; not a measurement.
{"formula": "Na3Sc2InO6", "space_group": "C2/m", "property": "electric field gradients and quadrupole couplings", "method": {"name": "r²SCAN", "program": "dft", "known_error": "In our tests on 74 crystals, 83 quadrupole couplings of various elements lay typically 10% from the measured ones, and within 25% four times in five, though small ones can be far off."}, "notes": ["The gradients are for atoms at rest. Vzz is the tensor's principal value of largest size. A coupling is the size of eQVzz/h, for the isotope's tabulated quadrupole moment Q (Stone, IAEA, INDC(NDS)-0833, 2021). A site's number counts its element's sites in the structure's order.", "Spin–orbit coupling is left out, which can move the gradients at and beside In. In our tests it moved some heavy elements' by next to nothing, and Bi's in Bi₂Se₃ by over half.", "The remaining notes are on the crystal's structure and ground state.", "The gap in r²SCAN is typically 20 to 30% too narrow, by our tests."], "values": {"sites": {"Na1": {"Vzz_1e21_V_per_m2": -0.75, "asymmetry": 0.1, "isotope": "23Na", "quadrupole_coupling_size_MHz": 1.89, "highest_NQR_line_MHz": 0.947}, "Na2": {"Vzz_1e21_V_per_m2": -0.7, "asymmetry": 0.03, "isotope": "23Na", "quadrupole_coupling_size_MHz": 1.76, "highest_NQR_line_MHz": 0.879}, "Sc": {"Vzz_1e21_V_per_m2": 1.96, "asymmetry": 0.03, "isotope": "45Sc", "quadrupole_coupling_size_MHz": 10.4, "highest_NQR_line_MHz": 2.23}, "In": {"Vzz_1e21_V_per_m2": 5.19, "asymmetry": 0.05, "Vzz_axis": "at 58° to its shortest bond (to O)", "isotope": "115In", "quadrupole_coupling_size_MHz": 96.9, "highest_NQR_line_MHz": 16.2}, "O1": {"Vzz_1e21_V_per_m2": 3.33, "asymmetry": 0.05, "isotope": "17O", "quadrupole_coupling_size_MHz": 2.06, "highest_NQR_line_MHz": 0.617}, "O2": {"Vzz_1e21_V_per_m2": 3.39, "asymmetry": 0.02, "isotope": "17O", "quadrupole_coupling_size_MHz": 2.1, "highest_NQR_line_MHz": 0.63}}}, "structure": {"cell": {"a": 5.511, "b": 9.544, "c": 5.73, "beta": 108.71}, "sites": [["Na", "2a", 0, 0, 0], ["Na", "4g", 0, 0.3337, 0], ["Sc", "4h", 0, 0.1667, 0.5], ["In", "2d", 0, 0.5, 0.5], ["O", "4i", 0.2276, 0, 0.7093], ["O", "8j", 0.2406, 0.329, 0.7084]], "relaxed_in": "r²SCAN", "starting_structure": "a calculated one from the Alexandria database"}, "ground_state": {"method": "r²SCAN", "program": "dft", "energy_above_hull_meV_per_atom": 20, "magnetic_order": "none"}, "notes_on_the_results": {"notes": ["By Löwdin's projections, In's p orbital along the axis of Vzz holds 0.43 electrons, and the two across it 0.44 each on average. These counts move charge from anions to cations, so they compare only between sites with like neighbours, and to about 0.03 electron. In our tests an imbalance of under 0.2 electron followed the gradient poorly."]}, "run_times": {"this_property": ["r²SCAN single point with electric field gradients (12 atoms, 256 k-points): 23 s on 4 vCPUs (Intel Xeon).", "r²SCAN single point (12 atoms, 256 k-points): 23 s on 4 vCPUs (Intel Xeon).", "Together these used 3.1 vCPU-minutes."]}}